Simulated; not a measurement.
{"formula": "Ca3Ir2Ga4", "space_group": "C2/m", "property": "Bader charges", "method": {"name": "r²SCAN, with Bader's analysis of the density", "program": "our DFT code", "known_error": "In our tests on over 100 crystals, our DFT code's and VASP's mean charges of an element differed by 0.01 e in the median, and by about 0.3 e at most, in perchlorates, where our DFT code's match a calculation with all the electrons."}, "notes": ["Sites are numbered by element in the order of the structure's list, and are given only where an element's atoms differ by 0.05 e or more.", "A Bader charge is not an oxidation state: in a salt it's usually smaller, and in an alloy it also counts how the atoms share the space.", "Our own script averages the atoms' charges, and gives any maximum of the density on a bond between two like atoms of a non-metal or metalloid to those atoms.", "Electrons between the atoms, as in an electride, count as an atom's unless the density has a maximum there.", "The values leave out spin–orbit coupling."], "values": {"mean_charges_e": {"Ca": 1.38, "Ir": -1.77, "Ga": -0.15}, "charges_of_unlike_sites_e": {"Ga1": -0.31, "Ga2": 0.0}, "mean_basin_volumes_Å3": {"Ca": 14.5, "Ir": 31.3, "Ga": 20.4}}, "structure": {"cell": {"a": 10.639, "b": 4.316, "c": 8.528, "beta": 106.63}, "sites": [["Ca", "2a", 0, 0, 0], ["Ca", "4i", 0.3851, 0, 0.6223], ["Ir", "4i", 0.3016, 0, 0.2296], ["Ga", "4i", 0.101, 0, 0.6424], ["Ga", "4i", 0.2859, 0, 0.93]], "relaxed_in": "r²SCAN", "starting_structure": "a calculated one from the Alexandria database"}, "ground_state": {"method": "r²SCAN", "program": "our DFT code", "energy_above_hull_meV_per_atom": 52, "magnetic_order": "none"}, "run_times": {"this_property": ["Our DFT code, r²SCAN single point with Bader charges (9 atoms, 480 k-points): 19 s on 16 vCPUs (AMD EPYC)."]}}